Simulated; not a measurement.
{"material": "amorphous SiO₂/largely crystalline HfO₂ with an oxide layer of 75% Al and 25% Ce", "family": "dipole layers between amorphous silica and largely crystalline hafnia", "design": {"dopant": "Al", "codopant": "Ce", "share": 25}, "added_cations_1e14_per_cm2": {"Al": 5.44, "Ce": 1.81}, "method": "Learned potentials made this structure. NEP89 quenched the two films, and PET-MAD relaxed them, and then, with every mass set to 25 u, melted the middle of the stack at 5000 K, held it at 3200 K for 4.5 ps, cooled it to 1400 K in 9 ps and then to 100 K, and relaxed it. r²SCAN at 500 eV (PAW, Γ point, dipole correction) then relaxed it for up to 12 steps, towards 0.12 eV/Å. Atoms tagged 0 stayed where the potentials put them, and those tagged 2 moved as one body. The undoped stacks' and crystalline oxides' values were calculated beforehand in the DFT code, with the same PAW files. A threshold shift is the vacuum step of a blank, which is the same stack with a layer of HfO₂, less this stack's.", "check_against_measurements": "This method missed its check: for six elements, differences between mean shifts were 0.32 V off, where 0.25 was allowed and predicting no change gives 0.44. That supports a large change's direction, and not its size. The other quantities are unchecked. Measured with Al alone, in other stacks: +40 mV for each 10¹⁴/cm² (Suarez-Segovia et al., IEEE Electron Device Letters), and +0.12 V for 0.56 nm of its oxide (Zheng et al., IEEE Transactions on Electron Devices, 2022). No measured shift was compared for Ce.", "limits": "There is no silicon channel, gate metal or fixed charge, and the layer was put at the interface by hand. The potentials have no explicit long-range electrostatics. PET-MAD's energies favour large dipoles more than r²SCAN's do, so it probably exaggerates differences between layers. The slab's free faces can set its gap. The melt's height is fixed by an assumed volume for each oxide, which the added thickness mostly repeats.", "note": "This is one small glass. Its step scatters from glass to glass by 0.6 to 1.2 V, depending on the layer, so only the mean of many is a prediction. A state's shares are as the DFT code divides it among the atoms, and another division would give other shares.", "zero_of_the_shifts": "The blank only adds HfO₂ to HfO₂, which should shift nothing, yet its vacuum step lies 0.26 ± 0.05 V from that of the stack with no layer, for an unknown cause. So the zero of these shifts is unsure by about that much, and those from the blank were mostly more negative than the measured ones. This layer's mean shift is negative from the blank and positive from the stack with no layer, so the calculation doesn't show which way it moves a threshold.", "threshold_shift_of_all_cells_V": {"mean": -0.021, "standard_error": 0.073, "cells": 122, "mean_from_the_stack_with_no_layer": 0.248}, "r2SCAN": {"vacuum_step_hafnia_less_silica_eV": -1.1, "slab_gap_eV": 0.901, "highest_filled_state_shares": {"O": 0.94, "Si": 0.0, "Hf": 0.01, "Al": 0.04, "Ce": 0.01}, "lowest_empty_state_shares": {"O": 0.03, "Si": 0.0, "Hf": 0.0, "Al": 0.0, "Ce": 0.96}, "threshold_shift_V": -0.471, "largest_force_left_eV_per_angstrom": 0.115, "dopants": {"Al": {"effective_coordination_number": 3.88, "oxygen_bond_angstrom": 1.773, "share_of_its_oxygens_on_Si": 0.18, "share_of_its_oxygens_on_Hf": 0.59}, "Ce": {"effective_coordination_number": 3.99, "oxygen_bond_angstrom": 2.199, "share_of_its_oxygens_on_Si": 0.5, "share_of_its_oxygens_on_Hf": 0.3}}, "Si_O_Si_bridges": 44, "oxygens_on_one_Si": 8, "O_O_bonds": 0}, "structure_from_the_learned_potentials": {"cell_angstrom": [10.5, 10.5, 29.0], "elements": "O Si Si O O Si Si O O Si O O O O O O Si Si O O O O O Si O O O O O Si O O Si Si Si O O O O O Si O Si O O Si O Si O O O O O O Si Si Si O Si O Si O O O O O Si Si Si O O O O O O O Hf O O Hf Hf O Hf O Hf O O Hf O O O Hf O O Hf O Hf O O Hf O O O O Hf O O O Hf Hf O O O Hf O Hf O Hf O O O Hf O Hf O Hf O O O Hf O O Hf O O Hf O Hf O O O Hf O O O O Al Al O O O Al Ce Al Ce O O Al O O O Al O O O", "tags": "011101101001001000001100111100000101100011010011010001100011010011011000122121121211212112122221111211222212211222212111211221121211122122112122111111111111111111111", "positions_angstrom": [[3.617, 1.126, 7.532], [0.109, 1.991, 11.655], [8.791, 8.311, 12.41], [7.892, 0.879, 10.333], [2.63, 7.328, 5.706], [7.183, 6.022, 11.713], [2.755, 1.111, 11.674], [6.095, 4.151, 5.943], [6.399, 5.142, 12.858], [1.507, 3.139, 6.328], [9.418, 0.23, 6.16], [2.154, 8.35, 10.186], [2.141, 4.634, 6.09], [0.182, 6.115, 6.152], [5.996, 3.0, 10.373], [10.441, 2.784, 5.996], [6.279, 2.517, 6.133], [1.749, 6.162, 6.482], [7.219, 9.412, 7.011], [8.988, 1.961, 8.082], [3.482, 10.21, 11.55], [7.401, 2.946, 15.754], [2.459, 2.173, 5.432], [8.832, 9.543, 7.112], [4.589, 3.6, 17.367], [4.574, 8.006, 11.324], [9.631, 7.832, 11.066], [2.28, 8.188, 12.747], [9.32, 8.074, 6.716], [2.61, 7.685, 8.801], [4.846, 8.746, 6.473], [6.202, 2.205, 7.732], [6.778, 5.261, 6.933], [2.375, 6.922, 13.776], [9.443, 6.507, 7.088], [10.394, 1.503, 10.122], [7.381, 7.5, 12.317], [1.699, 2.822, 7.923], [9.465, 6.393, 8.719], [7.808, 2.2, 5.681], [1.584, 4.824, 11.78], [6.113, 6.11, 10.501], [3.26, 8.761, 6.249], [0.742, 5.704, 10.651], [5.09, 1.649, 5.416], [9.194, 1.832, 6.458], [2.92, 1.794, 10.17], [3.101, 8.66, 11.48], [9.324, 9.931, 8.611], [8.588, 5.469, 11.098], [3.969, 6.852, 9.115], [2.619, 8.9, 7.727], [6.53, 4.688, 8.433], [1.235, 0.945, 12.175], [7.937, 0.895, 11.964], [3.077, 2.262, 8.56], [6.088, 8.315, 7.379], [6.265, 6.781, 6.888], [9.776, 6.355, 10.347], [6.697, 1.461, 12.8], [3.602, 1.123, 5.902], [3.47, 1.842, 12.999], [8.343, 5.433, 6.589], [1.749, 6.509, 8.089], [8.392, 9.889, 12.444], [10.182, 10.082, 15.608], [5.746, 3.326, 8.81], [9.141, 0.912, 9.296], [5.208, 7.333, 10.012], [5.972, 8.356, 9.011], [3.092, 10.142, 5.399], [4.138, 3.494, 8.66], [9.683, 1.909, 16.474], [0.374, 7.943, 21.578], [0.423, 9.695, 23.532], [2.623, 2.845, 15.842], [1.789, 9.693, 22.058], [3.838, 8.32, 18.711], [7.244, 9.483, 15.612], [7.038, 2.686, 22.076], [0.189, 8.133, 19.365], [5.626, 0.941, 21.588], [8.394, 2.873, 17.732], [1.976, 4.4, 18.147], [9.629, 4.437, 23.168], [1.496, 9.697, 20.003], [8.482, 9.69, 23.598], [0.321, 4.466, 19.38], [6.674, 7.665, 17.822], [8.149, 4.436, 21.789], [4.891, 4.223, 14.868], [7.038, 6.187, 22.076], [3.224, 9.691, 23.592], [8.483, 6.19, 23.598], [1.788, 2.692, 22.055], [6.383, 9.688, 19.896], [5.592, 7.816, 19.491], [4.554, 8.958, 16.23], [1.531, 6.269, 19.874], [7.041, 9.688, 22.071], [2.309, 0.308, 15.565], [6.981, 1.316, 17.739], [5.668, 2.686, 23.548], [5.622, 4.436, 21.59], [1.788, 6.193, 22.057], [2.904, 7.943, 21.774], [9.556, 9.748, 19.185], [8.152, 7.938, 21.784], [9.628, 7.939, 23.168], [5.616, 4.324, 19.404], [6.87, 6.157, 19.942], [5.623, 7.932, 21.589], [8.482, 2.686, 23.601], [9.63, 0.94, 23.166], [5.668, 6.185, 23.548], [3.112, 9.643, 17.249], [0.372, 4.442, 21.576], [5.774, 1.051, 19.342], [9.652, 2.575, 19.32], [1.588, 7.451, 15.076], [0.425, 2.692, 23.533], [2.896, 2.51, 18.321], [4.05, 0.671, 18.21], [4.371, 4.44, 23.17], [5.667, 9.689, 23.539], [2.8, 6.52, 18.263], [1.503, 8.191, 17.724], [2.906, 0.941, 21.772], [1.606, 2.622, 19.931], [4.371, 7.939, 23.17], [4.404, 5.944, 19.328], [9.555, 4.624, 17.787], [0.209, 0.809, 19.531], [2.902, 4.445, 21.774], [0.424, 6.19, 23.534], [10.318, 8.154, 15.552], [0.377, 0.946, 21.576], [4.372, 0.939, 23.168], [1.403, 0.975, 17.847], [9.509, 7.898, 13.779], [8.155, 0.939, 21.781], [8.206, 6.199, 18.184], [3.225, 2.692, 23.584], [3.225, 6.193, 23.589], [3.163, 4.428, 11.566], [9.566, 6.364, 19.635], [6.146, 8.2, 16.18], [5.445, 5.86, 14.295], [3.323, 5.984, 16.483], [6.435, 6.756, 15.31], [5.11, 1.528, 15.33], [3.409, 1.529, 14.871], [5.022, 3.369, 12.174], [3.501, 4.358, 16.062], [7.683, 0.836, 15.237], [1.503, 5.661, 13.172], [6.906, 2.711, 19.944], [5.684, 3.041, 16.014], [9.22, 1.821, 12.454], [3.912, 6.499, 13.83], [0.704, 3.458, 11.864], [0.648, 0.912, 16.208], [9.419, 7.44, 17.167], [4.363, 2.701, 19.692], [7.013, 4.494, 17.921]]}, "structure_after_r2SCAN": {"cell_angstrom": [10.5, 10.5, 29.0], "elements": "O Si Si O O Si Si O O Si O O O O O O Si Si O O O O O Si O O O O O Si O O Si Si Si O O O O O Si O Si O O Si O Si O O O O O O Si Si Si O Si O Si O O O O O Si Si Si O O O O O O O Hf O O Hf Hf O Hf O Hf O O Hf O O O Hf O O Hf O Hf O O Hf O O O O Hf O O O Hf Hf O O O Hf O Hf O Hf O O O Hf O Hf O Hf O O O Hf O O Hf O O Hf O Hf O O O Hf O O O O Al Al O O O Al Ce Al Ce O O Al O O O Al O O O", "tags": "011101101001001000001100111100000101100011010011010001100011010011011000122121121211212112122221111211222212211222212111211221121211122122112122111111111111111111111", "positions_angstrom": [[3.617, 1.126, 7.532], [0.076, 1.931, 11.663], [8.811, 8.261, 12.381], [7.863, 0.861, 10.287], [2.63, 7.328, 5.706], [7.21, 5.972, 11.647], [2.717, 1.08, 11.62], [6.095, 4.151, 5.943], [6.429, 5.066, 12.762], [1.507, 3.139, 6.328], [9.418, 0.23, 6.16], [2.135, 8.339, 10.181], [2.141, 4.634, 6.09], [0.182, 6.115, 6.152], [6.014, 2.996, 10.366], [10.441, 2.784, 5.996], [6.279, 2.517, 6.133], [1.749, 6.162, 6.482], [7.219, 9.412, 7.011], [8.988, 1.961, 8.082], [3.468, 10.195, 11.527], [7.514, 2.935, 15.565], [2.459, 2.173, 5.432], [8.832, 9.543, 7.112], [4.753, 3.568, 17.156], [4.574, 8.009, 11.308], [9.678, 7.772, 11.061], [2.263, 8.165, 12.72], [9.32, 8.074, 6.716], [2.61, 7.685, 8.801], [4.846, 8.746, 6.473], [6.202, 2.205, 7.732], [6.778, 5.261, 6.933], [2.409, 6.838, 13.658], [9.443, 6.507, 7.088], [10.372, 1.472, 10.129], [7.417, 7.434, 12.28], [1.699, 2.822, 7.923], [9.465, 6.393, 8.719], [7.808, 2.2, 5.681], [1.603, 4.723, 11.707], [6.128, 6.115, 10.461], [3.26, 8.761, 6.249], [0.758, 5.602, 10.583], [5.09, 1.649, 5.416], [9.194, 1.832, 6.458], [2.881, 1.757, 10.133], [3.096, 8.645, 11.462], [9.324, 9.931, 8.611], [8.611, 5.407, 11.049], [3.969, 6.852, 9.115], [2.619, 8.9, 7.727], [6.53, 4.688, 8.433], [1.21, 0.883, 12.16], [7.901, 0.836, 11.906], [3.077, 2.262, 8.56], [6.088, 8.315, 7.379], [6.265, 6.781, 6.888], [9.805, 6.301, 10.325], [6.64, 1.454, 12.668], [3.602, 1.123, 5.902], [3.444, 1.834, 12.909], [8.343, 5.433, 6.589], [1.749, 6.509, 8.089], [8.358, 9.835, 12.385], [10.284, 10.107, 15.439], [5.746, 3.326, 8.81], [9.129, 0.902, 9.278], [5.211, 7.333, 10.004], [5.972, 8.356, 9.011], [3.092, 10.142, 5.399], [4.138, 3.494, 8.66], [9.807, 1.903, 16.31], [0.57, 7.96, 21.293], [0.619, 9.712, 23.248], [2.704, 2.79, 15.711], [1.984, 9.71, 21.773], [3.992, 8.348, 18.482], [7.376, 9.444, 15.42], [7.233, 2.703, 21.792], [0.317, 8.132, 19.098], [5.822, 0.958, 21.303], [8.489, 2.924, 17.574], [2.18, 4.416, 17.824], [9.825, 4.454, 22.884], [1.66, 9.709, 19.703], [8.677, 9.707, 23.313], [0.505, 4.489, 19.097], [6.816, 7.66, 17.56], [8.345, 4.453, 21.505], [4.916, 4.167, 14.667], [7.233, 6.204, 21.791], [3.42, 9.708, 23.308], [8.679, 6.207, 23.313], [1.984, 2.709, 21.771], [6.554, 9.702, 19.614], [5.753, 7.841, 19.227], [4.646, 8.945, 15.979], [1.706, 6.278, 19.572], [7.236, 9.705, 21.787], [2.39, 0.254, 15.344], [7.174, 1.256, 17.476], [5.863, 2.703, 23.264], [5.818, 4.453, 21.305], [1.983, 6.21, 21.773], [3.099, 7.96, 21.489], [9.686, 9.762, 18.973], [8.348, 7.955, 21.5], [9.823, 7.956, 22.883], [5.748, 4.342, 19.154], [7.04, 6.184, 19.68], [5.819, 7.949, 21.305], [8.678, 2.703, 23.317], [9.825, 0.957, 22.882], [5.864, 6.202, 23.264], [3.244, 9.654, 17.049], [0.568, 4.458, 21.292], [5.949, 1.051, 19.076], [9.831, 2.606, 19.078], [1.645, 7.289, 14.995], [0.62, 2.709, 23.249], [3.068, 2.479, 18.113], [4.225, 0.685, 17.967], [4.566, 4.457, 22.886], [5.863, 9.706, 23.254], [2.985, 6.562, 17.993], [1.652, 8.227, 17.445], [3.102, 0.958, 21.487], [1.775, 2.663, 19.66], [4.567, 7.956, 22.886], [4.571, 5.971, 19.069], [9.699, 4.65, 17.535], [0.345, 0.806, 19.281], [3.098, 4.462, 21.489], [0.619, 6.207, 23.25], [10.465, 8.169, 15.462], [0.573, 0.963, 21.291], [4.568, 0.956, 22.884], [1.567, 0.964, 17.622], [9.555, 7.891, 13.747], [8.35, 0.956, 21.497], [8.353, 6.207, 17.996], [3.421, 2.708, 23.3], [3.421, 6.21, 23.305], [3.168, 4.288, 11.494], [9.729, 6.323, 19.442], [6.233, 8.188, 15.937], [5.449, 5.828, 14.16], [3.603, 5.995, 16.25], [6.5, 6.73, 15.094], [5.17, 1.516, 15.121], [3.481, 1.488, 14.725], [5.082, 3.269, 12.197], [3.55, 4.323, 15.963], [7.95, 0.792, 15.189], [1.532, 5.583, 13.076], [7.112, 2.728, 19.61], [5.791, 3.001, 15.769], [9.188, 1.732, 12.468], [3.949, 6.437, 13.599], [0.672, 3.394, 11.876], [0.783, 0.928, 16.013], [9.614, 7.536, 17.133], [4.538, 2.704, 19.482], [7.148, 4.532, 17.681]]}, "run_times": ["melt and quench of 2 cells with the learned potential PET-MAD, 64 runs (165 atoms): 2,062 to 5,563 s each on 4 vCPUs (AMD EPYC, Intel Xeon).", "r²SCAN relaxation, 128 runs (165 atoms): 349 to 7,947 s each on 16 vCPUs (AMD EPYC, Intel Xeon).", "HSE06 single point, 4 runs (165 atoms): 695 to 924 s each on 16 vCPUs (AMD EPYC)."]}